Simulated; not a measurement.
{"formula": "K3RhCl6", "space_group": "P2_1/c", "property": "refractive index and optical absorption", "method": {"name": "r²SCAN+rVV10 by independent particles, moved to HSE06's gap, without excitons, local fields, phonons or spin–orbit coupling", "program": "dft", "known_error": "In our tests on 54 crystals with direct gaps over 1.2 eV, it missed the refractive index measured below the gap by 3% on average, while Abbe numbers were about a quarter too high, and absorption near the edge was often only half the measured."}, "notes": ["If this gap lies between the filled and the empty d levels of Rh, excitations within that shell can absorb light far below it.", "The onsets share the error of HSE06's gap. In our tests on 13 compounds of Ru, Rh or Os without moments, to which it gave under 2.3 eV, HSE06's gap was always wider than the measured one, by 0.35 eV on average.", "Coordinates of k are in the reciprocal axes of the conventional cell.", "The remaining notes are on the crystal's structure and ground state.", "In our tests on compounds of Rh, Ir, Pd, Pt or Au with oxygen or a halogen, the gap in r²SCAN+rVV10 was typically 30 to 50% narrower than HSE06's, which may itself be too wide."], "caution": "Some of these results are doubtful; see the notes after them.", "values": {"refractive_index_at_long_wavelengths": 1.8, "electronic_permittivity": 3.24, "refractive_index_at_589_nm": 1.85, "refractive_index_at_589_nm_by_polarisation": {"at 29° from c": 1.84, "along b": 1.84, "at 11° from a": 1.86}, "birefringence_at_long_wavelengths": 0.013, "birefringence_at_589_nm": 0.016, "abbe_number": 22, "onset_of_direct_absorption_at_1_per_μm_eV": 3.56, "onset_above_band_gap_eV": 0.13, "onset_of_direct_absorption_at_10_per_μm_eV": 3.9, "direct_absorption_at_589_nm_per_μm": 0, "efficiency_of_an_ideal_solar_cell_0.5_μm_thick_by_direct_absorption_percent": 1.0}, "structure": {"cell": {"a": 12.427, "b": 7.39, "c": 11.743, "beta": 108.12}, "sites": [["K", "4e", 0.0984, 0.0431, 0.3588], ["K", "4e", 0.3168, 0.5696, 0.2648], ["K", "4e", 0.3181, 0.0678, 0.1146], ["Rh", "2a", 0, 0, 0], ["Rh", "2d", 0.5, 0, 0.5], ["Cl", "4e", 0.0928, 0.2391, 0.603], ["Cl", "4e", 0.1188, 0.0024, 0.8786], ["Cl", "4e", 0.1239, 0.6899, 0.641], ["Cl", "4e", 0.3511, 0.6943, 0.0055], ["Cl", "4e", 0.3586, 0.2065, 0.3965], ["Cl", "4e", 0.4999, 0.131, 0.6827]], "relaxed_in": "r²SCAN+rVV10", "starting_structure": "a calculated one from the Materials Project"}, "ground_state": {"method": "r²SCAN+rVV10", "program": "dft", "energy_above_hull_meV_per_atom": 0, "magnetic_order": "none"}, "notes_on_the_results": {"notes": ["Every transition is moved up by 1.38 eV, which makes the least direct gap 3.43 eV, as in HSE06. That is also its band gap, to within 0.02 eV.", "The transition across r²SCAN+rVV10's least direct gap, at the zone-boundary point k = (0.5, 0.5, −0.5), is forbidden or nearly so: its Kane energy 2|p|²/m is under 0.01 eV. The first transition at that point whose mean Kane energy is 1 eV or more lies 1.65 eV higher.", "The polarisations' onsets lie close together: their spread, from where one reaches 1 per μm to where all do, is 0.03 eV.", "Up to 10 eV, the mean ε₂, smoothed by 0.1 eV, has peaks of 0.96 at 4.0 eV, 5.0 at 5.2 eV and 5.8 at 6.9 eV.", "Spin–orbit coupling, which is left out, narrows the band gap by 0.07 eV, and may move the onsets by as much."]}, "run_times": {"this_property": ["HSE06 single point with band energies (40 atoms, 9 k-points, bands at 7 k-points): 43 s on 32 vCPUs (AMD EPYC).", "r²SCAN+rVV10 single point with independent-particle optics (40 atoms, 16 k-points, 377 bands, k·p interpolation between the k-points): 77 s on 16 vCPUs (AMD EPYC).", "r²SCAN+rVV10 single point with independent-particle optics (40 atoms, 16 k-points, 1 k-point for the optics, 90 empty bands): 53 s on 16 vCPUs (AMD EPYC).", "Together these used 58 vCPU-minutes."]}}